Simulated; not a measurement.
{"formula": "Li2CaLaF8", "space_group": "I-4", "property": "magnetic ground state among collinear orders", "method": {"name": "r²SCAN", "program": "dft", "known_error": "On oxides and halides that come out as metals without a U in our tests, it told rightly whether a magnet has a net moment or is an antiferromagnet in 25 of 44, and gave moments to 32 of 38 that have no magnetic order. Its competing phases and elements may have used any of our builds. Put on one zero, their energies agreed within 0.13 meV per atom in nine of ten, but about one magnetic run in fifty ended in another state."}, "notes": ["The moments are spins alone, and a site's is that within a sphere whose radius is about 0.4 of its atom's shortest bond.", "A label such as F1 counts that element's sites, in the structure's order.", "r²SCAN can give a metal moments that are too large, or that the real one lacks, and can choose the wrong order."], "caution": "Some of these results are doubtful; see the notes after them.", "values": {"magnetic_order": "ferromagnetic", "kind_of_order_is_decided_in_this_method": false, "net_moment_μB_per_formula_unit": 1.0, "magnetisation_T": 0.075, "site_moments_μB": {"F1": 0.11, "F2": 0.14}, "spin_polarisation_at_fermi_level_percent": -100, "whole_band_gap_of_the_insulating_spin_eV": 7.88, "list_of_orders": [{"order": "parallel spins", "energy_meV_per_magnetic_atom": 0}, {"order": "no moments", "energy_meV_per_magnetic_atom": 12.7}]}, "structure": {"cell": {"a": 5.224, "c": 11.426}, "sites": [["Li", "2a", 0, 0, 0], ["Li", "2c", 0, 0.5, 0.25], ["Ca", "2b", 0, 0, 0.5], ["La", "2d", 0, 0.5, 0.75], ["F", "8g", 0.142, 0.226, 0.3322], ["F", "8g", 0.1555, 0.7276, 0.9215]], "relaxed_in": "r²SCAN", "starting_structure": "a calculated one from the Alexandria database"}, "ground_state": {"method": "r²SCAN", "program": "dft", "energy_above_hull_meV_per_atom": 105}, "notes_on_the_results": {"notes": ["By their coarse meshes of k-points, the list's energies can be several meV off.", "The polarisation is averaged over about 0.1 eV, and is negative since it favours the minority spin.", "The magnetic order is undecided, since a rougher run with opposed spins, which are slight within the atomic spheres, ended near or below parallel spins and wasn't followed up. The values are for the lowest of the other states.", "No state is clearly lower than this one, of those found from seven collinear starts. The list's distances and energies, per F, are from rougher runs with fewer k-points, on the structure relaxed from parallel spins. With the two compared states relaxed and with the full k-points, the best other state lies 12.6 meV per F higher. One rougher run, whose opposed spins are slight within the atomic spheres, ended 2.8 meV per F above parallel spins, and isn't counted among the other states. So parallel spins may lead by less or not at all.", "The ground state's Fermi level lies about 0.1 eV below a gap of about 7.4 eV, with 1 hole between them for every 12 atoms. It is a half-metal, with its gap in the majority spin. The crystal's carriers and moments are those of holes in its anions' p bands. A functional without exact exchange spreads such holes too far, and so can a hybrid on the same symmetric structure. A real crystal would probably trap them, on single anions or in bonds between two, and not be a magnetic metal."]}}